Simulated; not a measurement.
{"formula": "PdPtAgZn", "space_group": "P4mm", "property": "surface energy and work function", "of": {"face": "(1 0 0)", "termination": "half a plane of PdPt, with AgZn at 1.45 Å beneath it as cut"}, "method": {"name": "r²SCAN on a slab", "program": "dft", "known_error": "In our r²SCAN tests, work functions were 0.2 eV too low on average and up to 0.7 (37 faces of 16 crystals), and five elements' mean surface energies within 21% of measurement; compounds' are untested."}, "notes": ["The surface stress is rough: in our test on one face of a metal, it went from 0.8 to 1.9 N/m with the mesh and the thickness.", "The cut leaves half of one plane on each side, and a face that ends in a whole plane can have very different values.", "The cut breaks 9.6 Pd–Ag (2.84 Å), 9.6 Pd–Zn (2.60 Å), 9.6 Pt–Ag (2.87 Å), 9.6 Pt–Zn (2.61 Å), 4.8 Ag–Ag (2.90 Å), 4.8 Pd–Pd (2.90 Å), 4.8 Pt–Pt (2.90 Å) and 4.8 Zn–Zn (2.90 Å) bonds per nm², for the two new faces together.", "The slab is bare and stoichiometric. A learned potential (PET-OMat) chose its cut and starting positions, from which r²SCAN relaxed it. A reconstruction may have been missed, and no other thickness was tried.", "The values leave out spin–orbit coupling."], "values": {"surface_energy_J_per_m2": 1.58, "work_function_eV": 4.44, "tensile_surface_stress_averaged_over_directions_N_per_m": 1.6, "outer_atoms_move_out_from_slab_middle_A": {"Pd": -0.16, "Pt": -0.3}}, "structure": {"cell": {"a": 2.897, "c": 7.178}, "sites": [["Pd", "1a", 0, 0, 0], ["Pt", "1a", 0, 0, 0.4472], ["Ag", "1b", 0.5, 0.5, 0.7264], ["Zn", "1b", 0.5, 0.5, 0.2227]], "relaxed_in": "r²SCAN", "starting_structure": "a calculated one from the Alexandria database", "slab": {"atoms": 40, "thickness_A": 14.5, "surface_cell": {"a": 2.9, "b": 14.36, "gamma": 90.0}}}, "ground_state": {"method": "r²SCAN", "program": "dft", "energy_above_hull_meV_per_atom": 12, "magnetic_order": "none"}, "notes_on_the_results": {"notes": ["Another cut of this face gives 1.65 J/m², as the mean of its two sides."]}, "run_times": {"this_property": ["The learned potential PET-OMat, first guess at the structure, which DFT may not use (4 atoms): 10 s on 4 vCPUs (Intel Xeon).", "The learned potential PET-OMat, screening and relaxations of candidate slabs, 4 runs (at most 112 atoms): from 23 s (1 face) to 2.6 min (14 faces) on 16 vCPUs (AMD EPYC), summing to 4.3 min.", "r²SCAN relaxation in a fixed cell, 2 runs (8 atoms, 169 k-points, cell with vacuum): 42 s (3 steps) and 44 s (4 steps) on 4 vCPUs (Intel Xeon).", "r²SCAN relaxation in a fixed cell, 4 runs (cell with vacuum): from 26 s (20 atoms, 78 k-points, 5 steps) to 86 s (48 atoms, 39 k-points, 4 steps) on 16 vCPUs, summing to 3.9 min.", "r²SCAN single point, 7 runs: from 51 s (8 atoms, 361 k-points, cell with vacuum) to 3.5 min (8 atoms, 1,900 k-points) on 4 vCPUs (Intel Xeon), summing to 12 min.", "r²SCAN single point, 4 runs (cell with vacuum): from 35 s (24 atoms, 133 k-points) to 99 s (48 atoms, 76 k-points) on 16 vCPUs, summing to 4.2 min.", "Together these used 4.2 vCPU-hours.", "These runs were for 6 cuts of its faces together."]}}